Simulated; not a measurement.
{"formula": "NiZr6N4", "space_group": "Cmcm", "property": "Bader charges", "method": {"name": "r²SCAN, with Bader's analysis of the density", "program": "our DFT code", "known_error": "In our tests on over 100 crystals, our DFT code's and VASP's mean charges of an element differed by 0.01 e in the median, and by about 0.3 e at most, in perchlorates, where our DFT code's match a calculation with all the electrons."}, "notes": ["Sites are numbered by element in the order of the structure's list, and are given only where an element's atoms differ by 0.05 e or more.", "A Bader charge is not an oxidation state: in a salt it's usually smaller, and in an alloy it also counts how the atoms share the space.", "Our own script averages the atoms' charges, and gives any maximum of the density on a bond between two like atoms of a non-metal or metalloid to those atoms.", "Electrons between the atoms, as in an electride, count as an atom's unless the density has a maximum there."], "values": {"mean_charges_e": {"Ni": -2.11, "Zr": 1.66, "N": -1.96}, "charges_of_unlike_sites_e": {"Zr1": 1.92, "Zr2": 1.14, "Zr3": 1.85, "Zr4": 1.59}, "mean_basin_volumes_Å3": {"Ni": 22.1, "Zr": 13.4, "N": 12.7}}, "structure": {"cell": {"a": 3.278, "b": 10.959, "c": 17.076}, "sites": [["Ni", "4c", 0, 0.1577, 0.25], ["Zr", "4a", 0, 0, 0], ["Zr", "4c", 0, 0.8391, 0.25], ["Zr", "8f", 0, 0.2751, 0.0797], ["Zr", "8f", 0, 0.4602, 0.6545], ["N", "8f", 0, 0.0941, 0.6211], ["N", "8f", 0, 0.3634, 0.5397]], "relaxed_in": "r²SCAN", "starting_structure": "a calculated one from the Alexandria database"}, "ground_state": {"method": "r²SCAN", "program": "our DFT code", "energy_above_hull_meV_per_atom": 0, "magnetic_order": "none"}, "run_times": {"this_property": ["Our DFT code, r²SCAN single point with Bader charges (22 atoms, 300 k-points): 38 s on 16 vCPUs (Intel Xeon)."]}}